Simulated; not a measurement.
{"formula": "MgZr2Cu6", "space_group": "P6/mmm", "property": "electric field gradients and quadrupole couplings", "method": {"name": "r²SCAN", "program": "dft", "known_error": "In our tests on 74 crystals, 83 quadrupole couplings of various elements lay typically 10% from the measured ones, and within 25% four times in five, though small ones can be far off."}, "notes": ["The gradients are for atoms at rest. Vzz is the tensor's principal value of largest size. A coupling is the size of eQVzz/h, for the isotope's tabulated quadrupole moment Q (Stone, IAEA, INDC(NDS)-0833, 2021)."], "caution": "Some of these results are doubtful; see the notes after them.", "structure": {"cell": {"a": 7.405, "c": 2.82}, "sites": [["Mg", "1a", 0, 0, 0], ["Zr", "2c", "1/3", "2/3", 0], ["Cu", "6k", 0.3294, 0, 0.5]], "relaxed_in": "r²SCAN", "starting_structure": "a calculated one from the Alexandria database"}, "values": {"sites": {"Mg": {"Vzz_1e21_V_per_m2": -0.48, "asymmetry": 0.0, "isotope": "25Mg", "quadrupole_coupling_size_MHz": 2.29, "highest_NQR_line_MHz": 0.687}, "Zr": {"Vzz_1e21_V_per_m2": 6.63, "asymmetry": 0.0, "isotope": "91Zr", "quadrupole_coupling_size_MHz": 28.2, "highest_NQR_line_MHz": 8.47}, "Cu": {"Vzz_1e21_V_per_m2": 4.82, "asymmetry": 0.78, "Vzz_axis": "along c", "isotope": "63Cu", "quadrupole_coupling_size_MHz": 25.6, "highest_NQR_line_MHz": 14.1}}}, "ground_state": {"method": "r²SCAN", "program": "dft", "energy_above_hull_meV_per_atom": 109, "magnetic_order": "none"}, "notes_on_the_results": {"notes": ["By Löwdin's projections, Cu's d orbitals hold 9.74 electrons, and dxy + dx²−y² − (dxz + dyz)/2 − dz² is −0.01, with z along the axis of Vzz. These counts move charge from anions to cations, so they compare only between sites with like neighbours, and to about 0.03 electron. A positive imbalance makes Vzz more positive, but uneven p orbitals, which aren't counted, often outweigh it.", "At Mg and Zr, a coarser mesh of k-points may change the gradient by up to a quarter, or by 0.04 × 10²¹ V/m² where it is small."]}, "run_times": {"this_property": ["r²SCAN single point with electric field gradients (9 atoms, 3,509 k-points): 14 s on 16 vCPUs (AMD EPYC).", "r²SCAN single point with electric field gradients (9 atoms, 1,782 k-points): 27 s on 4 vCPUs (AMD EPYC).", "r²SCAN single point (9 atoms, 882 k-points): 25 s on 4 vCPUs (AMD EPYC).", "Together these used 7.2 vCPU-minutes."]}}